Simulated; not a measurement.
{"step": "Ti(CH3)* → Ti(CH2)* + H*", "face": "γ-TiAl(110)", "about": "Part of a network of reactions for the thermal atomic layer deposition of TiAl on itself. The slab was cut from the crystal at rev-vdW-DF2's lattice (a = 2.808, c = 4.064 Å), and is 8.4 Å thick, with its lowest 57% of atoms held and Al outermost. Its indices are those of the usual four-atom cell, whose a is √2 times that one. In rev-vdW-DF2 it had the lowest surface energy, by only 1 to 3%, of 8 endings of 5 low-index faces that aren't polar, each in its smallest cell, at chemical potentials midway between those of the film's equilibria with its two neighbouring solids. In rev-vdW-DF2's tests of this slab with Cl, CO and an adatom, a finer k-mesh than the energies' moved an energy of adsorption by up to 0.02 eV (1.3%), a wider cell (where the site was the same) by 0.02 eV (1.4%), and more held layers by 0.09 eV (6.0%), where the percentages are of those energies' mean size. The film is taken to be this form of the crystal, though it may grow in another, or be amorphous. The clean slab has no moment in rev-vdW-DF2, but r²SCAN+rVV10 has a magnetic state that is 5 meV an atom lower, which isn't used.", "method": "Plane-wave PAW DFT in our DFT code. rev-vdW-DF2 made the structures and vibrations, from starts that learned potentials proposed, and r²SCAN+rVV10, optB88-vdW and RPBE are single points on those structures. optB88-vdW is close kin to rev-vdW-DF2, so their agreement shows little, and RPBE has no dispersion, so it binds large fragments too weakly. A star marks what is adsorbed. Each fragment is alone in its cell on a clean face, where a film that grows is crowded and rough. Energies are electronic, with no zero-point energy unless they say so. The slab is Al48Ti36, with its lowest 48 atoms held, in a cell of 1.37 nm² by 25 Å, with a dipole correction. Its k-mesh is 2×2 shifted for structures and 3×3 for energies, which are extrapolated from a Gaussian smearing of 0.2 eV. Each energy had a search for lower electronic states. rev-vdW-DF2's also tested for a magnet, and the other methods have spin only where it found one. Wavenumbers are with the slab held still, so by the reduced mass the stretch of a bond to one of its atoms is too low, by up to about half where that atom is much the lighter. Reactants and products are each at their lowest found, and apart, from runs that aren't among those timed here. Atoms count as bonded within 1.22 times the sum of their covalent radii plus 0.1 Å, and hollows of different stacking aren't told apart.", "search": "The learned potential PET-MAD began 18 scans and 40 guesses with the bonds half made, and refined the lowest, which it also tried at 24 other places. Another learned potential climbed from 32 copies of the lowest tops. DFT tried 3 of the lowest paths, and a lower one may exist. Moves between sites and conformers are taken to be faster than the step. One calculator jumped between all these structures, which is the likely cause of any warning on its trajectory's energy.", "known_errors": ["Against 15 barriers of small molecules on Ru, Rh, Ir and NiAl, derived from measurements (three are those of functionals that match molecular beams, one of them RPBE), the mean absolute error was 0.41 eV (46% of the mean size) in rev-vdW-DF2, 0.50 (55%) in r²SCAN+rVV10, 0.35 (39%) in optB88-vdW and 0.16 (18%) in RPBE. On average rev-vdW-DF2 put the 7 from the gas 0.56 eV (77%) too low, the 5 splittings on the surface 0.29 eV (31%) too low and the 3 recombinations 0.28 eV (22%) too high. In rev-vdW-DF2, 29 differences between them of over 0.2 eV (0.87 on average) were 58% off, and 86% had the right sign. So rev-vdW-DF2 missed our pass mark (0.2 eV and 25%, with differences under 50% off and 85% right in sign). RPBE met it. Trends between faces are barely tested. No measured case had a halogen, a precursor or a large ligand, or was on Mo or a silicide.", "In all 26 whole reactions that were checked against tabulated enthalpies (of metal halides, carbonyls and RuO₄), all four methods put the way from the gaseous precursor to the film too far uphill, by a mean 1.6 to 1.9 eV a molecule (47% to 57% of the mean size). Their spread doesn't show this error, and how it's shared among the steps is unknown.", "A random 162 steps were searched again on PET-MAD alone, about three times as hard and from another seed. In rev-vdW-DF2 its top was over 0.1 eV lower (about 14% of a typical barrier) in 24, and that much higher in 11. Only 10 of the lower ones were converged saddles that lead to the products, and those were at most 0.5 eV lower.", "As a test of the program alone, VASP made r²SCAN+rVV10 single points on the same structures for 1099 steps of smaller fragments without spin. Its barriers differed from our DFT code's by a mean 0.004 eV (0.6% of their mean size), and by at most 0.03."], "outcome": "The top is a saddle that was converged on DFT's forces, with a negative curvature along its mode. DFT relaxations from its two sides gave the structures before and after it. Those could stop at 0.05 eV/Å, so either may be a shelf and no true minimum.", "top_above_the_reactants_eV": {"rev-vdW-DF2": 0.79, "r²SCAN+rVV10": 0.82, "optB88-vdW": 0.82, "RPBE": 0.86, "range": "0.07 eV, 9% of their mean size (0.03 eV without RPBE)"}, "reaction_energy_eV": {"rev-vdW-DF2": -0.28, "r²SCAN+rVV10": -0.27, "optB88-vdW": -0.25, "RPBE": -0.01, "range": "0.27 eV, 133% of their mean size (0.03 eV without RPBE)", "signs": "too near zero to tell"}, "rates": {"about": "By transition-state theory, at kT/h over the highest in free energy of the top and the two sides, with no tunnelling, diffusion or count of equivalent paths. Where two fragments meet, a constant is per site, and is to be multiplied by both coverages. The adsorbate's atoms vibrate harmonically on a rigid slab, with imaginary modes and those under 50 cm⁻¹ raised to that, which understates the entropy of what is loosely bound.", "°C": [200, 300, 400], "forward": {"rev-vdW-DF2_zero_point_change_to_the_top_eV": -0.14, "rev-vdW-DF2_prefactor_over_the_top_at_300_°C_per_s": "3.4e+12", "log10_rate_constant_per_s": {"rev-vdW-DF2": [5.6, 6.8, 7.7], "r²SCAN+rVV10": [5.3, 6.6, 7.5], "optB88-vdW": [5.2, 6.5, 7.5], "RPBE": [4.8, 6.2, 7.2], "range": [0.8, 0.6, 0.5], "range_without_RPBE": [0.4, 0.3, 0.2]}}, "backward": {"rev-vdW-DF2_zero_point_change_to_the_top_eV": -0.03, "rev-vdW-DF2_prefactor_over_the_top_at_300_°C_per_s": "1.6e+13", "log10_rate_constant_per_s": {"rev-vdW-DF2": [2.1, 4.1, 5.5], "r²SCAN+rVV10": [2.0, 4.0, 5.4], "optB88-vdW": [2.1, 4.1, 5.5], "RPBE": [4.2, 5.8, 7.0], "range": [2.2, 1.8, 1.6], "range_without_RPBE": [0.1, 0.1, 0.1]}}}, "in_rev-vdW-DF2": {"apart": {"Ti(CH3)*": "Ti to 4 Al and 1 Ti; C to 1 Al", "Ti(CH2)*": "Ti to 4 Al and 1 Ti; C to 2 Al", "H*": "H to 1 Al and 2 Ti"}, "along_the_path": {"before": {"eV_against_the_top_on_the_structures_mesh": -0.79, "parting_C2–H3_Å": 1.12, "bonded": "Ti to 4 Al and 1 Ti; C to 1 Al"}, "top": {"eV_against_the_top_on_the_structures_mesh": 0.0, "parting_C2–H3_Å": 1.56, "bonded": "Ti to 4 Al and 1 Ti; C to 1 Al; H to 1 Al"}, "after": {"eV_against_the_top_on_the_structures_mesh": -0.42, "parting_C2–H3_Å": 2.59, "bonded": "Ti to 4 Al and 1 Ti; C to 1 Al; H to 1 Al"}}, "at_the_top": {"bonds_to_the_slab_Å": {"Ti1–Ti(s)": [2.56], "Ti1–Al(s)": [2.66, 2.67, 2.88, 2.89], "C2–Al(s)": [2.16], "H3–Al(s)": [1.98]}, "own_bonds_Å": {"Ti1–C2": 1.98, "Ti1–H3": 1.8, "C2–H4": 1.09, "C2–H5": 1.13}, "bader_charge_e": -0.43, "bader_charges_e": {"Ti1": 0.81, "C2": -0.87, "H3": -0.4, "H4": 0.06, "H5": -0.02}, "work_function_eV": {"clean": 4.29, "with_it": 4.06}, "d_band_centre_of_the_bonded_atoms_when_clean_eV": 1.13, "largest_move_of_a_slab_atom_Å": 0.17, "wavenumbers_cm-1": "1040i 148 157 196 217 291 503 580 655 794 816 1316 1504 2678 3069", "structure_Å": "Ti1 0.00 0.00 1.15; C2 1.43 -0.94 2.15; H3 1.58 0.58 1.80; H4 2.35 -1.07 2.73; H5 0.56 -1.45 2.65; Ti(s) -0.04 -0.02 -1.41; Al(s) 1.94 1.47 0.08; Al(s) -2.27 1.35 0.01; Al(s) -2.27 -1.38 0.02; Al(s) 1.95 -1.49 0.13"}}, "doubts": ["Some of these results are doubtful; see the notes after them."], "notes_on_the_results": {"doubts": ["Ti(CH3)* has a moment, but r²SCAN+rVV10 would make the whole slab a magnet. So that method ran without spin, and its energy includes rev-vdW-DF2's change with spin, of -0.01 eV.", "Ti(CH3)* has a moment in RPBE that differs from rev-vdW-DF2's by over 2 μB, so that energy may include the slab's own magnetism."]}, "run_times": ["a search for a fragment's poses with the learned potential PET-MAD (89 atoms): 190 s on 16 vCPUs (Intel Xeon).", "a search for a step's saddles with the learned potential PET-MAD (89 atoms): 1,191 s on 16 vCPUs (AMD EPYC).", "rev-vdW-DF2 search for a saddle and its ends in our DFT code, with the learned potential PET-MAD choosing the steps, 2 runs (89 atoms): 394 to 1,376 s each on 16 vCPUs (AMD EPYC, Intel Xeon).", "rev-vdW-DF2 relaxation of a slab in our DFT code (84 atoms): 24 s on 16 vCPUs (AMD EPYC).", "rev-vdW-DF2 single point on a slab in our DFT code, with a search for lower electronic states, 3 runs (84 to 89 atoms): 22 to 421 s each on 16 vCPUs (AMD EPYC, Intel Xeon).", "r²SCAN+rVV10 single point on a slab in our DFT code, with a search for lower electronic states, 2 runs (84 to 89 atoms): 85 to 120 s each on 16 vCPUs (AMD EPYC).", "optB88-vdW single point on a slab in our DFT code, with a search for lower electronic states, 2 runs (84 to 89 atoms): 35 to 75 s each on 16 vCPUs (AMD EPYC, Intel Xeon).", "RPBE single point on a slab in our DFT code, with a search for lower electronic states, 2 runs (84 to 89 atoms): 26 to 35 s each on 16 vCPUs (AMD EPYC).", "searches for saddles and their ends with a learned potential, and not DFT (89 atoms): 17 s on one shared H100.", "rev-vdW-DF2 force constants of an adsorbate by finite differences in our DFT code (89 atoms): 402 s on 16 vCPUs (AMD EPYC)."]}